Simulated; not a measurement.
{"formula": "Mg2PtGa3", "space_group": "P6_3/mmc", "property": "optical response and colour of a metal", "method": {"name": "r²SCAN", "program": "dft", "known_error": "In our tests on 21 metals, its reflectance near 633 nm missed the measured one by 4 percentage points in the median, but by 19 to 28 in copper, TiN and AuAl₂, and in an earlier test by 38 in VN."}, "notes": ["The spectrum is that of independent particles, without local fields or spin–orbit coupling. The free electrons' damping isn't calculated, but taken as 0.1 eV. The transitions between bands are smeared by 0.1 eV, and their lifetimes, which would smooth peaks and dips, are left out.", "A reflectance is a flat surface's at normal incidence, and the colour is that of its mirror reflection in daylight. They and ε are means over polarisations. The film is free-standing and has that mean ε, and the sunlight is AM1.5G. The sphere is far smaller than the wavelength, and a value for a range is a mean over photon energy.", "The lowest plasmon is taken as the first energy at which ε₁ rises through zero with an ε₂ under 2, or under 5 if that zero is sharp. The strongest peak of energy loss can lie far higher. Over 8 eV ε₁ often grazes zero, so the plasmon can be many eV wide, and another zero could have counted. Its energy hasn't been tested against measurement."], "structure": {"cell": {"a": 5.214, "c": 8.487}, "sites": [["Mg", "4f", "1/3", "2/3", 0.0616], ["Pt", "2a", 0, 0, 0], ["Ga", "6h", 0.83, 0.66, 0.25]], "relaxed_in": "r²SCAN", "starting_structure": "a calculated one from the Alexandria database"}, "values": {"unscreened_plasma_energy_of_free_electrons_eV": 5.4, "polarisation_of_plasmon_and_onset": "none, as they are those of the mean ε", "lowest_plasmon_eV": 15.29, "interband_onset_eV": null, "reflectance_percent": {"450 nm": 62, "550 nm": 67, "633 nm": 64, "650 nm": 63}, "permittivity_at_633_nm": {"ε1": -2.3, "ε2": 38}, "interband_ε2": {"0.5 eV": 46, "0.75 eV": 23, "1 eV": 18, "1.25 eV": 31, "1.5 eV": 40, "2 eV": 38, "3 eV": 17, "5 eV": 7.0}, "plasmonic_quality_−ε1/ε2_at_633_nm": 0.06, "colour_CIELAB": {"L*": 85, "a*": -1, "b*": 4, "C*": 4}, "sunlight_absorbed_by_an_opaque_piece_percent": 36, "daylight_through_a_10_nm_film_percent": 13, "width_of_hyperbolic_range_eV": 0.0, "absorption_of_a_small_sphere_in_water_um2_per_um3": {"400 to 700 nm": 11, "700 to 1350 nm": 4.1}, "mean_interband_ε2_from_800_to_2500_nm": 30}, "ground_state": {"method": "r²SCAN", "program": "dft", "energy_above_hull_meV_per_atom": 17, "magnetic_order": "none"}, "notes_on_the_results": {"notes": ["The mean ε₁ first rises through zero at 0.99 eV, but with an ε₂ of 21 that is too damped to count as a plasmon. The lowest zero that is sharp, or has little loss, is the plasmon at 15.29 eV.", "Up to 8 eV, the mean ε₂ of the transitions between bands has local peaks of 48 at 0.5 eV and 40 at 1.6 eV. It is already over 1 at 0.3 eV, the lowest energy that is looked at, so no onset is given. A clear window, in which it stays under 1 just above the plasmon, is looked for only where the plasmon lies under 5 eV.", "At 633 nm, by axis, ε is −4.7 + 43i across c and 2.6 + 29i along c. Depending on the polarisation, it reflects 67% across c and 58% along c, a contrast of 8 points by the unrounded values.", "The absorption of a small sphere of it in water has no strong, clear peak between 0.5 and 5 eV, but rises to 76 μm² per μm³ by 5 eV. The sphere's plasmon needs ε₁ near −3.5 and a small ε₂.", "From 1.64 eV to 2.05 eV, ε₁ is negative for one polarisation and positive for another, and that is the widest of several such stretches. But to count as hyperbolic it has to be larger in size than ε₂ in both, and no such range is 0.05 eV wide. Within that stretch it comes nearest at 1.95 eV, where ε is −4.3 + 42i across c and 2.7 + 29i along c."]}, "run_times": {"this_property": ["r²SCAN single point with independent-particle optics (12 atoms, 405 k-points, 148 bands, k·p interpolation between the k-points): 91 s on 4 vCPUs (AMD EPYC)."]}}